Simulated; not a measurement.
{"title": "The binding of Mn–Mn pairs in NiAl", "host": {"structure": "CsCl type", "space_group": "Pm-3m (221)", "sites_in_the_supercell": 108, "its_shortest_side_Å": 12.1}, "method": "Plane-wave PAW DFT in VASP 6.6.1, at 0 K and with no zero-point energy, in one periodic supercell of the ideal crystal. The learned potential PET-MAD proposed starts, and r²SCAN relaxed them. PBEsol and RPBE are single points on those structures, scaled to each one's own volume, and might themselves prefer others. All three share r²SCAN's corrections for a denser k-mesh and for elastic images. Relaxations were at a fixed lattice, at 420 eV on a 2×2×2 Γ-centred mesh. The pairs' began shaken, and any symmetry that they nearly ended with was then made exact. The guests' values are from final single points at 500 eV, on a 4×4×4 Γ-centred mesh, with Gaussian smearing of 0.2 eV extrapolated to none. The denser mesh is 6×6×6 Γ-centred, with r²SCAN's density held, so VASP warns of its stress and forces, which aren't used. The potential relaxed 15 placings of the pair, and r²SCAN 3 of those: the nearest few, and the potential's lowest. So a lower form, or a bound one further apart, can have been missed. Sites are compared without the correction for images, with each of the host's elements equally far under its pure form, and another composition can favour another site. Alone, Mn was relaxed with spin. The pairs were relaxed with spin, with their two moments both parallel and opposed. A run with spin began with a few cycles of PBEsol+U, which aren't meant to converge, so that its moments started full. No value has a U.", "definitions": "A binding energy is the total energy of the two lone guests' cells, less that of the pair's cell and the perfect one, so it's positive where they attract. It's corrected for each cell's elastic energy with its periodic images, by point dipoles in an anisotropic continuum, from r²SCAN's stresses and stiffness in all three methods. Each guest is on the site that r²SCAN found lowest for it alone, of those listed as tried, and may shift in a pair. Only the lowest place of each sort is given, and another, such as a second kind of void, can lie within 0.03 eV. The host lacks only the atoms that the guests replace. No further vacancy, antisite or third guest takes part, and nothing precipitates, though any of those may lie far lower. Spins are collinear, with no spin–orbit coupling. A relaxation volume is that by which the free crystal would swell, and a moment is that in the atom's own sphere. A guest's neighbours are the host's atoms up to 0.35 Å beyond its nearest. A lone guest's offset of under 0.1 Å from its site may only be left from a shaken start.", "lab_check": "Pairs in compounds haven't been checked against measurements.", "known_errors": "The cell's size is probably the largest error. Going from 108 to 256 atoms moved r²SCAN's binding energy of the closest pair by 0.004 eV (2%) for Al–Al in Cu and 0.005 (10%) for Cu–Cu in Al, but by 0.08 (48%) for Ti–O in Al, whose greatest fell by 0.06 (60%). So one of under about 0.1 eV may be the cell's, even where the methods agree. Relaxing at the coarser settings can leave 0.02 eV, which is 20% of a weak binding of 0.1 eV. In five cases, denser meshes moved r²SCAN's by up to 0.024 eV (at most 14% of a case's largest), and the other two methods', with the shared correction, by up to 0.04 (at most 42%). In two, a higher cutoff with harder datasets moved them by up to 0.008 eV (5%). Those tests moved a lone guest's relaxation volume by up to 1.3 Å³ (20%). A harder search with the same potential, from another seed, found no lower pair in 6 of 6 cases. All these tests were in Al or Cu, but for one of the self-consistent mesh in Mo. Halving the smearing moves a binding energy by 0.005 eV on average (5% of a weak one), and by up to 0.025. No second code has repeated these values.", "host's_volume_per_atom_Å³": {"r²SCAN": 11.72, "PBEsol": 11.73, "RPBE": 12.4}, "lone_guests_in_r²SCAN": {"Mn": {"site": "in place of Al", "other_sites_tried_eV_above_it": {"in place of Ni": 0.54}, "neighbours_Å": "8 Ni at 2.51, 6 Al at 2.85", "off_its_site_Å": 0.0, "Bader_charge": 0.59, "moment_μB": 3.78, "relaxation_volume_Å³": 1.1, "principal_elastic_dipoles_eV": [1.2, 1.2, 1.2]}}, "pairs": [{"distance_Å": 2.87, "binding_energy_eV": {"r²SCAN": -0.056, "PBEsol": -0.113, "RPBE": -0.088}, "of_which_the_corrections_eV": {"for_images": 0.001, "to_the_densest_mesh": 0.011}, "r²SCAN": {"their_sites'_distance_Å": 2.86, "shared_neighbours": 4, "change_in_relaxation_volume_Å³": 0.2, "host's_largest_move_Å": 0.04, "first Mn": {"neighbours_Å": "8 Ni at 2.51, 1 Al at 2.84, 4 Al at 2.85", "off_its_site_Å": 0.01, "Bader_charge": 0.59, "moment_μB": 3.8}, "second Mn": {"neighbours_Å": "8 Ni at 2.51, 1 Al at 2.84, 4 Al at 2.85", "off_its_site_Å": 0.01, "Bader_charge": 0.59, "moment_μB": 3.8}, "other_orders_of_the_moments": [{"moments_μB": [3.81, -3.81], "eV_above": 0.006}]}}, {"distance_Å": 4.04, "binding_energy_eV": {"r²SCAN": 0.016, "PBEsol": 0.011, "RPBE": 0.012}, "of_which_the_corrections_eV": {"for_images": 0.001, "to_the_densest_mesh": 0.013}, "r²SCAN": {"their_sites'_distance_Å": 4.05, "shared_neighbours": 4, "change_in_relaxation_volume_Å³": 0.0, "host's_largest_move_Å": 0.04, "first Mn": {"neighbours_Å": "2 Ni at 2.50, 6 Ni at 2.51, 2 Al at 2.84, 2 Al at 2.85", "off_its_site_Å": 0.0, "Bader_charge": 0.59, "moment_μB": 3.78}, "second Mn": {"neighbours_Å": "2 Ni at 2.50, 6 Ni at 2.51, 2 Al at 2.84, 2 Al at 2.85", "off_its_site_Å": 0.0, "Bader_charge": 0.59, "moment_μB": 3.78}, "other_orders_of_the_moments": [{"moments_μB": [3.78, -3.78], "eV_above": 0.035}]}}, {"distance_Å": 4.97, "binding_energy_eV": {"r²SCAN": -0.012, "PBEsol": -0.02, "RPBE": -0.015}, "of_which_the_corrections_eV": {"for_images": 0.001, "to_the_densest_mesh": 0.011}, "r²SCAN": {"their_sites'_distance_Å": 4.96, "shared_neighbours": 1, "change_in_relaxation_volume_Å³": 0.1, "host's_largest_move_Å": 0.03, "first Mn": {"neighbours_Å": "1 Ni at 2.48, 7 Ni at 2.51", "off_its_site_Å": 0.01, "Bader_charge": 0.59, "moment_μB": 3.78}, "second Mn": {"neighbours_Å": "1 Ni at 2.48, 7 Ni at 2.51", "off_its_site_Å": 0.01, "Bader_charge": 0.59, "moment_μB": 3.78}, "other_orders_of_the_moments": [{"moments_μB": [3.78, -3.78], "eV_above": 0.007}]}}], "greatest_binding_energy_of_these_eV": {"r²SCAN": 0.016, "PBEsol": 0.011, "RPBE": 0.012}, "the_methods'_agreement": {"the_closest_form": "repels in r²SCAN, PBEsol and RPBE", "each_method's_lowest_form": "is within 0.02 eV of no binding in r²SCAN, PBEsol and RPBE", "methods_that_prefer_another_form_than_r²SCAN's_by_over_0.02_eV": "none"}, "atoms_near_r²SCAN's_lowest_pair_Å": "Mn 0.00 0.00 0.00; Mn 0.00 -2.86 2.86; Ni -1.47 -1.43 1.43; Ni 1.47 -1.43 1.43; Ni -1.45 -1.45 -1.45; Ni -1.45 1.45 1.45; Ni 1.45 -1.45 -1.45; Ni 1.45 -1.41 4.31; Ni 1.45 1.45 1.45; Ni 1.45 -4.31 1.41; Ni -1.45 -1.41 4.31; Ni -1.45 -4.31 1.41; Ni 1.45 1.45 -1.45; Ni -1.45 1.45 -1.45; Ni -1.45 -4.31 4.31; Ni 1.45 -4.31 4.31; Al 0.00 -0.01 2.84; Al 0.00 -2.84 0.01; Al 0.00 0.00 -2.85; Al 0.00 -5.70 2.86; Al 0.00 2.85 0.00; Al 0.00 -2.86 5.70; Al 2.85 0.01 -0.01; Al 2.85 -2.86 2.86; Al -2.85 0.01 -0.01; Al -2.85 -2.86 2.86", "run_times": ["a reference's energy against its size, by r²SCAN in VASP, 3 runs (2 to 4 atoms): 86 to 297 s each on 32 vCPUs (AMD EPYC).", "a reference's energy against its size, by PBEsol in VASP (2 atoms): 44 s on 32 vCPUs (AMD EPYC).", "a reference's energy against its size, by RPBE in VASP (2 atoms): 51 s on 32 vCPUs (AMD EPYC).", "a relaxation by r²SCAN at the quick settings, in VASP, 11 runs (108 atoms): 941 to 26,635 s each on 32 vCPUs (AMD EPYC, Intel Xeon).", "the strained host, for its stiffness, by r²SCAN in VASP, 6 runs (2 atoms): 2,172 to 2,793 s each on 32 vCPUs (AMD EPYC, Intel Xeon).", "tests of the perfect cell for a distortion and a moment, by r²SCAN in VASP (108 atoms): 7,415 s on 32 vCPUs (AMD EPYC).", "a single point by r²SCAN at the final settings, and on a denser mesh with its density held, in VASP, 9 runs (108 atoms): 1,847 to 34,142 s each on 32 vCPUs (AMD EPYC, Intel Xeon).", "a search with the learned potential PET-MAD, 3 runs: 28 to 51 s each on 8 vCPUs (AMD EPYC, Intel Xeon).", "a single point by PBEsol at the final settings, in VASP, 5 runs (108 atoms): 435 to 7,432 s each on 32 vCPUs (AMD EPYC, Intel Xeon).", "a single point by RPBE at the final settings, in VASP, 5 runs (108 atoms): 656 to 4,959 s each on 32 vCPUs (AMD EPYC, Intel Xeon)."]}